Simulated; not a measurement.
{"property": "adsorption energy", "adsorbate": "CF3COOH", "adsorbate_name": "trifluoroacetic acid", "adsorbate_formula": "C2HF3O2", "surface": "amorphous SiO₂ with 4.1 OH per nm²", "series": ["Adsorption of the carboxylic acids, RCOOH, on amorphous SiO₂ with 4.1 OH per nm², changing the group R", "Adsorption of CF3COOH on hydroxylated amorphous oxides, changing the oxide", "Adsorption of CF3COOH on hydroxylated SiO₂, changing its form and face", "Adsorption of CF3COOH on the metals, nitrides and oxides that meet in selective deposition, changing the surface", "Adsorption of CF3COOH on amorphous SiO₂, changing how the surface is ended"], "definition": "The energy of the slab with one adsorbate, less those of the relaxed clean slab and the free adsorbate, so that a negative one means binding. It has no zero-point, thermal or spin–orbit term.", "method": "Plane-wave PAW DFT, with a dipole correction and Gaussian smearing of 0.01 eV, extrapolated to none. r²SCAN+rVV10 relaxed the slabs at a cutoff of 570 eV with the Γ point. rev-vdW-DF2, RPBE-D3, HSE06-D3 and ωB97M-V are self-consistent single points on those structures, at 510 eV (570 for ωB97M-V). D3 is the dftd3 library's, with zero damping for RPBE and Becke–Johnson damping for HSE06. The free adsorbate is in a box, at Γ. The DFT code's cutoffs are the middle of a smooth edge, and its single points have its search for lower electronic states. The slab's runs have no spin, and that with the adsorbate was tested for a magnetic state.", "slab": "The slab was cut from a glass that the learned potential PET-MAD-S 1.6 quenched from the melt, and that r²SCAN+rVV10 relaxed to zero stress. Its lower part is held, and the cut bonds there are capped with H or OH. That potential chose which silanols to condense, and annealed the top, and r²SCAN+rVV10 then chose among several forms. Its cell has 60 O, 29 Si and 12 H, and one adsorbate on one side, which is 0.69 per nm².", "search": "The learned potential PET-MAD with D3 and another learned potential proposed poses from 240 starts and 48 further moves. DFT took a few steps in 10 trials, and went on to relax 4. The search was for the whole molecule, and didn't look for its reactions, whose products may lie much lower. Starts were put in contact, so a barrier may lie between the gas and a structure here.", "known_errors": "Against 14 measured energies of small molecules on hydroxylated silica, r²SCAN+rVV10 failed our check. It missed them by 0.51 eV on average (95% of their mean), mostly binding too strongly, and changes between like cases by 0.30 eV (326%). The other methods' errors in the energies were 83% in rev-vdW-DF2, 78% in RPBE-D3, 101% in HSE06-D3 and 93% in ωB97M-V. All but one of those cases set a powder against the best site of a small patch of glass, which has deep hollows and strained Si. They leave out additions across a Si–O bond, by a rule made after the first results. On quartz, the one crystal, r²SCAN+rVV10's error was 5%. None of those adsorbates had F. In 76 adsorptions of molecules on silicon and, less often, its oxide and nitride, mostly weak ones, the mean differences from our values corrected to CCSD(T) were 8% (0.05 eV) for r²SCAN+rVV10, 10% for rev-vdW-DF2, 12% for ωB97M-V, 15% for RPBE-D3 and 17% for HSE06-D3. In 70 random cases, two searches that were at least as thorough as this one differed by over 0.05 eV in five (by up to 1.2 eV, or about 50%), and in a sixth only one of them found a minimum with the molecule whole. So a lower structure is missed in a few per cent or more. In 25 cases, 1.3 to 2 times the area moved the energy by 0.02 eV on average (1%), and 0.19 at most. In 27 cases on nine crystalline faces, a slab half as thick again moved it by 0.01 eV on average (1%) and 0.08 at most, but on rutile TiO₂(110) the thickness moved it by up to 0.3 eV (12%). ", "notes": ["This is one patch of 1.5 nm² of one glass, whose sites differ from each other and from other patches'. It has strained small rings, and hollows about 5 Å deep.", "The energies here count from a higher, metastable form."], "adsorption_energy_eV": {"r²SCAN+rVV10": -1.03, "rev-vdW-DF2": -0.92, "RPBE-D3": -0.77, "HSE06-D3": -0.97, "ωB97M-V": -1.0}, "agreement": "The 5 functionals agree on the sign. They span 0.26 eV, or 25% of r²SCAN+rVV10's value.", "log10_of_the_desorption_rate_per_s": {"about": "Only an estimate, which takes the binding energy for the barrier. Its prefactor of 1e16 per second is assumed, and could be off by two or three powers of ten. Each 0.1 eV of error in the energy is about another, and r²SCAN+rVV10 mostly binds too strongly, so the true rate is probably higher, and may lie outside the range. A reaction may come first.", "150 °C": {"r²SCAN+rVV10": 4, "range_over_the_functionals": [4, 7]}, "300 °C": {"r²SCAN+rVV10": 7, "range_over_the_functionals": [7, 9]}}, "in_r²SCAN+rVV10": {"geometry": {"about": "A bond here is a distance within 0.4 Å of the sum of two covalent radii, or 0.3 Å with H.", "binding": "No atom of it is within bonding distance of the surface. It donates 1 hydrogen bond and accepts 1 hydrogen bond.", "hydrogen_bonds_ang": [{"adsorbate O–H···O": 1.7}, {"surface O–H···O": 1.74}], "height_of_its_lowest_F_over_the_outermost_O_ang": -2.1, "its_most_changed_bonds_free_and_adsorbed_ang": {"C–O": [[1.335, 1.309], [1.194, 1.207]], "O–H": [[0.969, 0.995]], "C–F": [[1.34, 1.327], [1.326, 1.338], [1.34, 1.337]]}, "largest_move_in_the_slab_but_for_H_ang": {"O": 0.06}, "shortest_distance_to_its_periodic_images_ang": 8.75}, "parts_of_the_energy_eV": {"straining_the_slab": 0.07, "straining_the_adsorbate": 0.05, "joining_the_two_in_those_shapes": -1.15}, "rVV10's_term_within_the_whole_eV": -0.34, "bader_charges_e": {"net_on_the_adsorbate's_atoms": -0.03, "at_its_closest_bonds_before_and_after": {"adsorbate H (which had bonds to 1 O)": [0.61, 0.66], "surface O (which had bonds to 1 H and 1 Si)": [-1.44, -1.43], "surface H (which had bonds to 1 O)": [0.62, 0.67], "adsorbate O (which had bonds to 1 C)": [-1.18, -1.23]}}, "dipole_of_the_free_adsorbate_debye": 2.21, "shift_of_the_vacuum_level_on_adsorption_eV": 0.03, "structure": {"about": "In Å, from the slab's nearest atom, with z along the outward normal.", "cell_ang": [[12.048, 0.0, 0.0], [-0.184, 12.041, 0.0], [0.0, 0.0, 32.0]], "adsorbate": ["O 2.54 0.78 -0.37", "C 2.80 2.06 -0.30", "O 2.04 2.96 -0.04", "C 4.30 2.34 -0.56", "F 4.75 1.68 -1.63", "F 4.52 3.64 -0.74", "F 5.00 1.93 0.51", "H 1.58 0.61 -0.18"], "nearest_atoms_of_the_slab": ["O 0.00 0.00 0.00", "H 0.52 3.77 0.18", "H -0.23 -0.40 0.84", "O -0.23 4.39 0.13", "O 2.67 0.96 -3.53", "Si -0.99 -0.26 -1.29", "O -0.54 0.88 -2.33", "O 7.01 -0.23 -0.75", "O 8.11 1.81 0.47", "O 2.45 3.61 -3.08", "O 7.89 1.80 -2.19", "O 3.70 -1.37 -2.46", "O 2.72 6.21 -2.00", "H 8.33 2.76 0.35", "Si 2.76 -0.67 -3.58", "Si -0.12 5.65 -0.88", "Si 8.15 0.90 -0.83", "O 0.43 5.18 -2.36", "Si 1.94 5.16 -2.96", "O 1.27 -1.22 -3.35", "Si 2.04 2.36 -4.08", "O -0.73 -1.78 -1.84"]}}, "orbital_levels_from_the_vacuum_eV": {"about": "A thin slab's edges differ from a thick crystal's, and may be those of either face. An empty level within 1.2 eV of the vacuum is left out.", "r²SCAN+rVV10": {"clean_slab_over_the_whole_zone": {"highest_filled": -8.15, "lowest_empty": -1.94}, "free_adsorbate": {"highest_filled": -7.88, "lowest_empty": -2.14}, "with_the_adsorbate_on_the_mesh": {"highest_filled": -8.18, "lowest_empty": -2.43, "shares_of_those_on_the_adsorbate": [0.0, 0.96]}}, "HSE06": {"clean_slab_over_the_whole_zone": {"highest_filled": -9.09, "lowest_empty": -1.75}, "free_adsorbate": {"highest_filled": -8.9, "lowest_empty": -1.68}, "with_the_adsorbate_on_the_mesh": {"highest_filled": -9.12, "lowest_empty": -1.92, "shares_of_those_on_the_adsorbate": [0.0, 0.96]}}}, "runs_below": "They are those on the slab with its adsorbate, and any that ran out of memory. The references' had like inputs, and are left out with their warnings. The first steps were stopped after six on purpose, which the DFT code can call a failure.", "run_times": ["relaxations with a learned potential, and not DFT (109 atoms): 22 s on one shared H100.", "search for poses with the learned potential PET-MAD-S 1.6.0 and D3 (109 atoms): 1,353 s on 16 vCPUs (Intel Xeon).", "r²SCAN+rVV10 first steps from several poses in the DFT code, 3 runs (109 atoms): 195 to 407 s each on 8 vCPUs (AMD EPYC).", "r²SCAN+rVV10 relaxation, 4 runs (109 atoms): 108 to 268 s each on 8 vCPUs (AMD EPYC).", "r²SCAN+rVV10 single point, 2 runs (109 atoms): 142 to 195 s each on 8 vCPUs (AMD EPYC).", "rev-vdW-DF2 and RPBE single points (109 atoms): 37 s on 8 vCPUs (AMD EPYC).", "HSE06 single point (109 atoms): 15 s on one H200.", "ωB97M-V single point (109 atoms): 21 s on one H200."]}